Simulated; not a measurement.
{"formula": "YMg3Ni7Rh", "space_group": "R3m", "property": "electric field gradients and quadrupole couplings", "method": {"name": "r²SCAN", "program": "our DFT code", "known_error": "In our tests on 74 crystals, none a known magnet or with a U, 83 quadrupole couplings lay typically 10% from the measured ones, but small ones can be far off, and in four salts with nearly degenerate d orbitals Fe's Mössbauer splittings were mostly 1.6 to 3 times too large."}, "notes": ["The gradients are for atoms at rest. Vzz is the tensor's principal value of largest size. A coupling is the size of eQVzz/h, for the isotope's tabulated quadrupole moment Q (Stone, IAEA, INDC(NDS)-0833, 2021). A site's number counts its element's sites in the structure's order.", "The gradients are those of the magnetic state, whose order, uneven filling of the orbitals or slight distortion can give a site a gradient or an asymmetry that the structure's symmetry forbids. Where it makes a site's atoms differ, the largest is given. An NQR line leaves out the hyperfine field of that order, which would split it."], "caution": "Some of these results are doubtful; see the notes after them.", "values": {"sites": {"Y": {"Vzz_1e21_V_per_m2": 0.72, "asymmetry": 0.0}, "Mg1": {"Vzz_1e21_V_per_m2": -0.13, "asymmetry": 0.0, "Vzz_axis": "along c", "isotope": "25Mg", "quadrupole_coupling_size_MHz": 0.625, "highest_NQR_line_MHz": 0.188}, "Mg2": {"Vzz_1e21_V_per_m2": 0.02}, "Mg3": {"Vzz_1e21_V_per_m2": 0.95, "asymmetry": 0.0, "Vzz_axis": "along c (towards a neighbouring Mg)", "isotope": "25Mg", "quadrupole_coupling_size_MHz": 4.59, "highest_NQR_line_MHz": 1.38}, "Ni1": {"Vzz_1e21_V_per_m2": -1.88, "asymmetry": 0.0, "isotope": "61Ni", "quadrupole_coupling_size_MHz": 7.35, "highest_NQR_line_MHz": 3.68}, "Ni2": {"Vzz_1e21_V_per_m2": -2.62, "asymmetry": 0.15, "isotope": "61Ni", "quadrupole_coupling_size_MHz": 10.3, "highest_NQR_line_MHz": 5.16}, "Ni3": {"Vzz_1e21_V_per_m2": -1.87, "asymmetry": 0.02, "isotope": "61Ni", "quadrupole_coupling_size_MHz": 7.34, "highest_NQR_line_MHz": 3.67}, "Rh": {"Vzz_1e21_V_per_m2": -9.83, "asymmetry": 0.0}}}, "structure": {"cell": {"a": 4.829, "c": 24.504}, "sites": [["Y", "3a", 0, 0, 0], ["Mg", "3a", 0, 0, 0.1268], ["Mg", "3a", 0, 0, 0.4957], ["Mg", "3a", 0, 0, 0.6137], ["Ni", "3a", 0, 0, 0.8108], ["Ni", "9b", 0.1674, 0.8326, 0.3983], ["Ni", "9b", 0.1667, 0.8333, 0.8902], ["Rh", "3a", 0, 0, 0.3097]], "relaxed_in": "r²SCAN", "starting_structure": "a calculated one, made by putting other elements into a structure from the Materials Project or the Crystallography Open Database and relaxing it with the learned potential PET-OMat"}, "ground_state": {"method": "r²SCAN", "program": "our DFT code", "energy_above_hull_meV_per_atom": 27, "magnetic_order": "ferromagnetic", "kind_of_order_is_decided_in_this_method": false}, "notes_on_the_results": {"notes": ["The gradient at Ni1, Ni2 and Ni3 is less sure than the known error says. In our repeats of gradients over 0.3 × 10²¹ V/m² that passed our other checks, our DFT code's and VASP's sizes differed by over a quarter at 17 of 48 sites of Ni and 12 of 44 of Ir, against 4% of all others.", "At Y, Ni1, Ni2, Ni3 and Rh, a coarser mesh of k-points may change the gradient by up to a quarter, or by 0.04 × 10²¹ V/m² where it is small.", "At Mg2 the asymmetry comes out as 0.00, with Vzz along c (towards a neighbouring Mg), and 25Mg's coupling and highest NQR line as 0.092 and 0.028 MHz. Only Vzz is given as a value, and it shows only that the gradient is near zero, since in a metal so small a one may be mostly the k-mesh's noise.", "The remaining notes are on the crystal's structure and ground state.", "The magnetic order is undecided, since the lowest states are too close to rank with confidence. DFT often gives a metal weak moments that the real one lacks, so this one's may not be real."]}, "run_times": {"this_property": ["Our DFT code, r²SCAN single point with electric field gradients, 2 runs (12 atoms, spin-polarised): 57 s (500 k-points) and 98 s (1,323 k-points) on 16 vCPUs (AMD EPYC)."]}}